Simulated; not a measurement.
{"formula": "C14H14CoN8O2", "space_group": "P2_1/c", "property": "band gap and magnetic moments under pressure", "method": {"name": "r²SCAN+rVV10, from cells of slightly less and more volume with the shape and atoms relaxed, at 0 K", "program": "dft", "known_error": "In our tests of r²SCAN on nine mostly stiff crystals without moments, the gap's dE/d ln V was on average 1.0 eV from the measured one and its dE/dP 7 meV per GPa, though a soft crystal's error per GPa can be many times that, and those tests say nothing of a magnet's slopes."}, "notes": ["Its molecules, chains or layers are only weakly bound to one another, so the modulus, and any slope per GPa, is rough.", "The remaining notes are on the crystal's structure and ground state.", "r²SCAN makes azides too stable beside N₂. So an azide can seem stable though the real one would release energy by giving off N₂.", "Without a U, the gap in r²SCAN+rVV10 of a compound with moments on an open d shell can be several times too narrow.", "r²SCAN+rVV10 can choose the wrong magnetic order, or give one to a crystal that really has none."], "caution": "Some of these results are doubtful; see the notes after them.", "values": {"gap_slope_with_pressure_meV_per_GPa": -50.2, "gap_slope_with_log_volume_eV": 0.72, "least_direct_gap_slope_with_log_volume_eV": 0.72, "log_moment_slope_with_log_volume": 0.01, "hydrostatic_bulk_modulus_GPa": 14.3}, "structure": {"cell": {"a": 11.478, "b": 8.32, "c": 7.804, "beta": 94.16}, "sites": [["Co", "2a", 0, 0, 0], ["C", "4e", 0.1237, 0.1761, 0.5202], ["C", "4e", 0.2035, 0.0583, 0.4837], ["C", "4e", 0.2436, 0.1242, 0.9321], ["C", "4e", 0.3069, 0.1028, 0.4143], ["C", "4e", 0.328, 0.2336, 0.8914], ["C", "4e", 0.3732, 0.6921, 0.909], ["C", "4e", 0.3929, 0.52, 0.8626], ["O", "4e", 0.4757, 0.021, 0.2831], ["N", "4e", 0.0552, 0.6008, 0.2771], ["N", "4e", 0.0813, 0.7223, 0.215], ["N", "4e", 0.1107, 0.661, 0.6445], ["N", "4e", 0.1412, 0.1677, 0.9915], ["H", "4e", 0.0423, 0.1434, 0.5729], ["H", "4e", 0.1831, 0.5664, 0.0057], ["H", "4e", 0.2561, -0.0037, 0.915], ["H", "4e", 0.2906, 0.7325, 0.8443], ["H", "4e", 0.3651, 0.7044, 0.047], ["H", "4e", 0.4078, 0.1917, 0.84], ["H", "4e", 0.4442, 0.7333, 0.3692]], "relaxed_in": "r²SCAN+rVV10", "starting_structure": "a measured one from the Crystallography Open Database"}, "ground_state": {"method": "r²SCAN+rVV10", "program": "dft", "energy_above_hull_meV_per_atom": 288, "band_gap_eV": 1.14, "magnetic_order": "antiferromagnetic"}, "notes_on_the_results": {"notes": ["With 2% less and more volume (steps of 0.02 in ln V), and the shape and atoms relaxed, in the same magnetic order, the pressure changes by +0.31 and −0.26 GPa, which is a bulk modulus of 14.3 GPa. Each 1% of volume changes a by 0.54%, b by 0.15% and c by 0.28%, and the angles too.", "The r²SCAN+rVV10 gap changes by −14 meV when squeezed and by +14 meV when stretched, so dE/d ln V is 0.72 eV and dE/dP is −50.2 meV per GPa.", "The gap stays direct, so the least direct gap has nearly the same slope.", "The integral of the spin density's size, which is 0.08 μB per atom, changes by −0.03% when squeezed and by +0.03% when stretched, so d ln m/d ln V is 0.01.", "A slope of under 1 eV in the volume is within the method's error, so even its sign is unsure."]}, "run_times": {"this_property": ["r²SCAN+rVV10 relaxation in a fixed cell, 9 runs (78 atoms, 60 k-points, spin-polarised): from 80 s (1 step) to 7.2 min (10 steps) on 16 vCPUs, summing to 37 min.", "r²SCAN+rVV10 single point with band energies, 3 runs (78 atoms, 60 k-points, bands at 26 k-points, spin-polarised): 65 to 90 s each on 16 vCPUs (AMD EPYC), summing to 3.8 min.", "Together these used 11 vCPU-hours."]}}